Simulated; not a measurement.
{"formula": "Y2TiMoO8", "space_group": "I-4", "property": "large polarons", "method": {"name": "r²SCAN, by Fröhlich's model and Feynman's solution of it, from the band masses, the Born charges and the vibrations at Γ", "program": "dft", "known_error": "In our tests on six simple semiconductors and halides, the electrons' coupling lay within 20% of the value that follows from measurements in five (listed by Devreese, arXiv:cond-mat/0004497) and was half of it in CuCl (whose measured phonon we took from memory), and holes, edges of d or f bands and compounds of Pb, Bi or Po weren't tested."}, "notes": ["Masses are in electron masses, at the polar phonons' energy from each band edge, and α is the Fröhlich coupling. The model leaves out short-range forces, which can trap a carrier whatever its α.", "Here k is in the reciprocal vectors of the cell that is given.", "The remaining notes are on the crystal's structure and ground state.", "The gap in r²SCAN is typically 20 to 30% too narrow, by our tests."], "caution": "Some of these results are doubtful; see the notes after them.", "structure": {"cell": {"a": 5.138, "c": 11.02}, "sites": [["Y", "2a", 0, 0, 0], ["Y", "2c", 0, 0.5, 0.25], ["Ti", "2b", 0, 0, 0.5], ["Mo", "2d", 0, 0.5, 0.75], ["O", "8g", 0.1613, 0.2517, 0.834], ["O", "8g", 0.1695, 0.7467, 0.4114]], "relaxed_in": "r²SCAN", "starting_structure": "a guess, made by putting other elements into another crystal's structure, and relaxing or resizing it with learned potentials"}, "values": {"electron_frohlich_coupling": 5.1, "electron_polaron_binding_meV": 367, "electron_polaron_mass_m_e": null, "hole_frohlich_coupling": 4.68, "hole_polaron_binding_meV": 333, "hole_polaron_mass_m_e": null, "mean_longitudinal_polar_phonon_meV": 66}, "ground_state": {"method": "r²SCAN", "program": "dft", "energy_above_hull_meV_per_atom": 0, "magnetic_order": "none"}, "notes_on_the_results": {"notes": ["ε∞ is 4.61 and ε₀ is 17.1, and 1/ε∞ − 1/ε₀, as a mean over directions, is 0.158. The longitudinal polar modes that screen most lie between 35 and 110 meV. One mean stands for them only roughly.", "Electrons, at the zone-boundary point k = (0.5, 0.5, 0): the conductivity mass is 3.6, and α uses ⟨√m⟩² = 4.8. Summed over the polar modes, α is 5.10, and with a mean phonon of 67 meV the length √(ħ/2mω) is 3.4 Å. The polaron is bound by 367 meV, and its mass is 38. With the band's anisotropy, the coupling adds to the polaron's mass, to first order, as α = 7.20 would in a round band. By direction and band, the masses run from about 1.7 to 140 or more, so one mass stands for them only roughly. The polaron's mass counts as no value, since at so strong a coupling it rises steeply with any error in α, and the carrier may trap itself. Another valley at the zone-boundary point k = (0, 0, 1), 0.06 eV further from the gap, is left out.", "Holes, at the zone-boundary point k = (0, 0, 1): the conductivity mass is 4.3, and α uses ⟨√m⟩² = 4.0, over 2 bands. Summed over the polar modes, α is 4.68, and with a mean phonon of 66 meV the length √(ħ/2mω) is 3.8 Å. The polaron is bound by 333 meV, and its mass is 15. The bands' mixing, which is left out, would make the polaron heavier. By direction and band, the masses run from about 1.4 to 14 or more, so one mass stands for them only roughly. So heavy a carrier, with so short a length, may really be a small polaron, which this model doesn't describe. Many carriers would lie further from the edge than the band was followed, so the conductivity mass and the polaron's mass are rough. The band is no ellipsoid, and by a rough estimate its warping could change the polaron's mass by over a fifth. So the polaron's mass counts as no value.", "Each band within 0.12 eV of an edge is calculated out to 0.4 Å⁻¹ from it, and interpolated smoothly between the calculated directions. The conductivity mass is from the carriers' mean squared speed in those bands, by Boltzmann's weights. Their kT is set to two fifths of the phonons' energy, so that a parabolic band's current would be carried at that energy.", "For the coupling and the range of masses, a band is taken as a parabola in each direction, which understates α and the polaron's mass where it flattens further out. Where it doesn't reach the phonons' energy, the parabola is fitted where it comes nearest to that, and is rough. In the coupling, a split-off band counts by its Boltzmann factor at 300 K, or is left out if it's over 0.04 eV away and flat in some direction. A polaron's mass is the conductivity mass times the factor that Feynman's whole solution gives for the ellipsoid that best fits its band.", "In this method a strain lowers the structure's energy, so it is mechanically unstable, and these values are for it undistorted."]}, "run_times": {"this_property": ["r²SCAN DFPT Γ-point phonons, permittivity and Born charges with their ground state (12 atoms, 128 k-points, further k-points of its own for the field's response): 25 s on 16 vCPUs (AMD EPYC).", "r²SCAN single point with band energies, 4 runs (12 atoms, 75 k-points): from 9 s (bands at 3 k-points) to 28 s (bands at 91 k-points) on 4 vCPUs (AMD EPYC), summing to 62 s.", "Together these used 11 vCPU-minutes."]}}